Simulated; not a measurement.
{"formula": "Y2Ir3ZnGa4", "space_group": "P-4m2", "property": "electric field gradients and quadrupole couplings", "method": {"name": "r²SCAN", "program": "dft", "known_error": "These runs use's own PAW data, which differ from the ground state's."}, "notes": ["The gradients are for atoms at rest. Vzz is the tensor's principal value of largest size. A coupling is the size of eQVzz/h, for the isotope's tabulated quadrupole moment Q (Stone, IAEA, INDC(NDS)-0833, 2021). A site's number counts its element's sites in the structure's order.", "Spin–orbit coupling is left out, which can move the gradients at and beside Ir. In our tests it moved some heavy elements' by next to nothing, and Bi's in Bi₂Se₃ by over half."], "caution": "Some of these results are doubtful; see the notes after them.", "values": {"sites": {"Y": {"Vzz_1e21_V_per_m2": 6.34, "asymmetry": 0.04}, "Ir1": {"Vzz_1e21_V_per_m2": -16.7, "asymmetry": 0.0, "Vzz_axis": "along c", "isotope": "191Ir", "quadrupole_coupling_size_MHz": 329, "highest_NQR_line_MHz": 164}, "Ir2": {"Vzz_1e21_V_per_m2": -15.3, "asymmetry": 0.09, "Vzz_axis": "along c (towards a neighbouring Ga)", "isotope": "191Ir", "quadrupole_coupling_size_MHz": 301, "highest_NQR_line_MHz": 151}, "Zn": {"Vzz_1e21_V_per_m2": 3.92, "asymmetry": 0.0, "isotope": "67Zn", "quadrupole_coupling_size_MHz": 11.6, "highest_NQR_line_MHz": 3.47}, "Ga1": {"Vzz_1e21_V_per_m2": -4.04, "asymmetry": 0.0, "isotope": "69Ga", "quadrupole_coupling_size_MHz": 16.7, "highest_NQR_line_MHz": 8.35}, "Ga2": {"Vzz_1e21_V_per_m2": -3.55, "asymmetry": 0.0, "isotope": "69Ga", "quadrupole_coupling_size_MHz": 14.7, "highest_NQR_line_MHz": 7.34}, "Ga3": {"Vzz_1e21_V_per_m2": 7.85, "asymmetry": 0.38, "isotope": "69Ga", "quadrupole_coupling_size_MHz": 32.4, "highest_NQR_line_MHz": 16.6}}}, "structure": {"cell": {"a": 4.013, "c": 11.086}, "sites": [["Y", "2g", 0, 0.5, 0.2565], ["Ir", "1a", 0, 0, 0], ["Ir", "2g", 0, 0.5, 0.6391], ["Zn", "1b", 0.5, 0.5, 0], ["Ga", "1c", 0.5, 0.5, 0.5], ["Ga", "1d", 0, 0, 0.5], ["Ga", "2g", 0, 0.5, 0.8636]], "relaxed_in": "r²SCAN", "starting_structure": "a calculated one from the Alexandria database"}, "ground_state": {"method": "r²SCAN", "program": "dft", "energy_above_hull_meV_per_atom": 80, "magnetic_order": "none"}, "notes_on_the_results": {"notes": ["By Löwdin's projections in the DFT code, Ir1's d orbitals hold 8.20 electrons, and dxy + dx²−y² − (dxz + dyz)/2 − dz² is −0.02, with z along the axis of Vzz; Ir2's d orbitals hold 8.20 electrons, and dxy + dx²−y² − (dxz + dyz)/2 − dz² is +0.06, with z along the axis of Vzz. These counts move charge from anions to cations, so they compare only between sites with like neighbours, and to about 0.03 electron. A positive imbalance makes Vzz more positive, but uneven p orbitals, which aren't counted, often outweigh it.", "The gradient at Ir1 and Ir2 is less sure than the known error says.", "At Y, Zn, Ga1, Ga2 and Ga3, a coarser mesh of k-points may change the gradient by up to a quarter, or by 0.04 × 10²¹ V/m² where it is small."]}, "run_times": {"this_property": ["r²SCAN single point with electric field gradients (10 atoms, 2,250 k-points): 2.7 min on 4 vCPUs (Intel Xeon).", "r²SCAN single point with electric field gradients on a coarser k-mesh as a check (10 atoms, 968 k-points): 54 s on 4 vCPUs (Intel Xeon).", "r²SCAN single point (10 atoms, 486 k-points): 43 s on 4 vCPUs (AMD EPYC).", "Together these used 17 vCPU-minutes."]}}